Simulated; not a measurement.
{"subject": "Diffusion of B along the Σ11 (113)[1-10] symmetric tilt boundary of Au (fcc)", "series": ["Solutes and the host's own atoms diffusing along the Σ11 (113)[1-10] symmetric tilt boundary of Au (fcc), in which the moving element changes", "Diffusion of B along grain boundaries of Au (fcc), in which the boundary changes", "Diffusion of B along the Σ11 (113)[1-10] symmetric tilt boundary of metals, in which the host changes"], "method": "Plane-wave PAW r²SCAN, at a cutoff of 420 eV, with no spin–orbit coupling, zero-point energy, tunnelling or entropy. The periodic cell has 110 sites and one defect, 8.7 Å from its images. Its size is fixed, as are the atoms at its second boundary, 13.8 Å away. The perfect crystal's cell has 108 sites, and meshes that are about as dense. A learned potential proposed the defect's forms and the hops between them, some of several atoms at once, within about 4.5 Å of the boundary. An optimiser of ours then relaxed on r²SCAN's forces the forms that might be lowest, and the forms and saddles of the lowest routes, aiming at 0.03 eV/Å, on 6 k-points and with a Gaussian smearing of 0.25 eV. Those runs had no spin. Hops in which atoms pass from site to site in a ring round the cell were left out. Each relaxed hop was traced from end to end, in steps that move no atom by more than about 1 Å, so a short one may have no points but its ends and its top. No frequencies were calculated. Each energy is a single point on 29 k-points, with a search for lower electronic states, extrapolated from a smearing of 0.15 eV. There the program solves a few k-points and interpolates to the rest, and the search's trials take a coarser mesh. The other methods are such single points on r²SCAN's deciding structures, on 29 k-points, scaled to their own volume of Au: PBEsol (330 eV, lengths × 0.9893) and RPBE (330 eV, lengths × 1.0183). Lengths, charges and moments are r²SCAN's. A route is a chain of hops that carries B on without end, at least partly along the named direction, and its migration barrier is its highest point over that defect's lowest form. Each activation energy counts from the lowest state in its own cell, so where the boundary binds the mover it can have a higher one than the crystal and still carry more. An activation energy adds the cost of forming that defect from the lowest state of B in the same cell, with the host's atoms taken from or given to the perfect crystal. B was made to travel only as an interstitial.", "known_errors": "In random cases without a gap, a second search, twice as hard and on another potential, changed the easiest direction's value by 0.03 eV on average (2% of the mean value), and by over 0.1 eV in 4 of 32, and the other direction's by 0.02 eV on average (1% of the mean value), and by over 0.1 eV in 3 of 32. In tests, mostly of metals' grain boundaries, a new search in a cell of about twice the area changed the easiest direction's value by 0.15 eV on average (8% of the mean value), and by over 0.1 eV in 7 of 12, and the other direction's by 0.13 eV on average (6% of the mean value), and by over 0.1 eV in 3 of 11. One ordered boundary or interface at 0 K isn't a real one, which is more disordered and has many routes.", "lab_check": "This sort missed its lab check, of activation energies in metals. Differences between guests in one metal were off by 0.41 eV, or 148% of their measured size. Differences between metals' self-diffusion were off by 0.50 eV, or 54% of their measured size. Most guests' measurements are of the triple product, which includes segregation, and were compared with the route's top over the guest in the perfect crystal. The median of three of our higher-energy boundaries stood for a polycrystal. Each was taken in its easiest direction, though a real polycrystal needs the harder ones too.", "clean_boundary": {"method": "r²SCAN", "crystal": "fcc", "sigma": 11, "disorientation_deg": 50.48, "energy_J_m2": 0.129, "excess_volume_A": 0.14, "work_of_separation_J_m2": 2.0, "roomiest_hole_radius_A": 2.22, "roomiest_hole_radius_in_the_bulk_A": 2.06, "repeat_in_coincidence_cells": 1, "found_by": "A search of 3,383 trials on interatomic potentials, ranked by the learned PET-MAD, varied the grains' slide, the boundary's number of atoms and its repeat, at the crystal's composition. r²SCAN relaxed the lowest candidates, and this is the lowest of those that ended soundly, or the simplest that ties with it."}, "doubts": ["Some of these results are doubtful; see the notes after them."], "in_the_perfect_crystal": [{"defect": "B on a site", "searched": {"PET-MAD": {"starts": 5, "forms": 1}, "r²SCAN": {"forms": 1}}, "forms": [{"form": "A", "B": {"neighbours_A": {"Au": [2.11, 2.11, 2.11, 2.12, 2.16]}, "next_atom_beyond_those_A": 3.52, "Voronoi_volume_A3": 13.3, "from_the_nearest_Au_site_A": 1.99, "Bader_charge_e": 0.54}, "over_the_lowest_form_eV": {"r²SCAN": 0.0}}], "lowest_form_over_the_lowest_state_of_B_here_eV": {"r²SCAN": 0.27, "PBEsol": 0.46, "RPBE": 0.2}}, {"defect": "B as an interstitial", "searched": {"PET-MAD": {"starts": 27, "forms": 3, "paths": 39}, "r²SCAN": {"forms": 3, "paths": 5}}, "forms": [{"form": "A", "B": {"neighbours_A": {"Au": [2.17, 2.17, 2.17, 2.17, 2.17, 2.18]}, "next_atom_beyond_those_A": 3.6, "Voronoi_volume_A3": 10.2, "Bader_charge_e": 0.44}, "over_the_lowest_form_eV": {"r²SCAN": 0.0}}, {"form": "B", "B": {"neighbours_A": {"Au": [2.05, 2.05, 2.05, 2.06]}, "next_atom_beyond_those_A": 3.4, "Voronoi_volume_A3": 12.8, "Bader_charge_e": 0.78}, "over_the_lowest_form_eV": {"r²SCAN": 0.51}}], "lowest_form_over_the_lowest_state_of_B_here_eV": {"r²SCAN": 0.0, "PBEsol": 0.0, "RPBE": 0.0}, "main_hops": [{"hop": 1, "between_forms": ["A", "B"], "atoms_that_move_A": [["B", 1.77]], "B_at_the_top": {"neighbours_A": {"Au": [2.04, 2.04, 2.05, 2.29]}, "next_atom_beyond_those_A": 2.79, "Voronoi_volume_A3": 11.9, "Bader_charge_e": 0.65}, "top_over_its_two_ends_eV": {"r²SCAN": [0.61, 0.1]}, "top_over_the_lowest_form_eV": {"r²SCAN": 0.61}}], "lowest_route_in_any_direction": {"hops_in_a_repeat": 2, "repeat_A": 2.91, "highest_hop": 1, "migration_barrier_eV": {"r²SCAN": 0.61, "PBEsol": 0.75, "RPBE": 0.59}}}], "at_the_boundary": [{"defect": "B on a site", "searched": {"PET-MAD": {"starts": 20, "forms": 5}, "r²SCAN": {"forms": 4}}, "forms": [{"form": "A", "B": {"height_A": 0.25, "neighbours_A": {"Au": [2.15, 2.18, 2.19, 2.19, 2.22, 2.5]}, "next_atom_beyond_those_A": 3.07, "Voronoi_volume_A3": 11.8, "from_the_nearest_Au_site_A": 2.04, "Bader_charge_e": 0.42}, "over_the_lowest_form_eV": {"r²SCAN": 0.0}}, {"form": "B", "B": {"height_A": 1.64, "neighbours_A": {"Au": [2.12, 2.12, 2.12, 2.15, 2.15]}, "next_atom_beyond_those_A": 3.46, "Voronoi_volume_A3": 13.0, "from_the_nearest_Au_site_A": 1.87, "Bader_charge_e": 0.56}, "over_the_lowest_form_eV": {"r²SCAN": 0.11}}], "lowest_form_over_the_lowest_state_of_B_here_eV": {"r²SCAN": 0.31, "PBEsol": 0.5, "RPBE": 0.18}}, {"defect": "B as an interstitial", "searched": {"PET-MAD": {"starts": 61, "forms": 10, "paths": 85}, "r²SCAN": {"forms": 4, "paths": 6, "further_tops_looked_at": 3}}, "forms": [{"form": "A", "B": {"height_A": 0.01, "neighbours_A": {"Au": [2.24, 2.24, 2.24, 2.24, 2.26, 2.26]}, "next_atom_beyond_those_A": 2.95, "Voronoi_volume_A3": 11.1, "Bader_charge_e": 0.36}, "over_the_lowest_form_eV": {"r²SCAN": 0.0}}, {"form": "B", "B": {"height_A": 0.01, "neighbours_A": {"Au": [2.14, 2.14, 2.14, 2.14, 2.14]}, "next_atom_beyond_those_A": 3.37, "Voronoi_volume_A3": 11.9, "Bader_charge_e": 0.53}, "over_the_lowest_form_eV": {"r²SCAN": 0.02}}, {"form": "C", "B": {"height_A": 1.76, "neighbours_A": {"Au": [2.15, 2.15, 2.16, 2.19, 2.19, 2.25]}, "next_atom_beyond_those_A": 3.57, "Voronoi_volume_A3": 10.5, "Bader_charge_e": 0.44}, "over_the_lowest_form_eV": {"r²SCAN": 0.2}}, {"form": "D", "B": {"height_A": 0.46, "neighbours_A": {"Au": [2.08, 2.08, 2.09, 2.21, 2.21]}, "next_atom_beyond_those_A": 3.27, "Voronoi_volume_A3": 11.9, "Bader_charge_e": 0.59}, "over_the_lowest_form_eV": {"r²SCAN": 0.37}}], "lowest_form_over_the_lowest_state_of_B_here_eV": {"r²SCAN": 0.0, "PBEsol": 0.0, "RPBE": 0.0}, "main_hops": [{"hop": 1, "between_forms": ["A", "B"], "atoms_that_move_A": [["B", 1.31]], "B_at_the_top": {"height_A": 0.01, "neighbours_A": {"Au": [2.13, 2.13, 2.13, 2.13]}, "next_atom_beyond_those_A": 2.61, "Voronoi_volume_A3": 11.5, "Bader_charge_e": 0.42}, "top_over_its_two_ends_eV": {"r²SCAN": [0.21, 0.19]}, "top_over_the_lowest_form_eV": {"r²SCAN": 0.21}}, {"hop": 2, "between_forms": ["C", "D"], "atoms_that_move_A": [["B", 1.97]], "B_at_the_top": {"height_A": 0.65, "neighbours_A": {"Au": [2.09, 2.1, 2.18, 2.22, 2.26, 2.6]}, "next_atom_beyond_those_A": 3.29, "Voronoi_volume_A3": 11.3, "Bader_charge_e": 0.47}, "top_over_its_two_ends_eV": {"r²SCAN": [0.28, 0.12]}, "top_over_the_lowest_form_eV": {"r²SCAN": 0.48}}, {"hop": 3, "between_forms": ["D", "C"], "atoms_that_move_A": [["B", 2.68]], "B_at_the_top": {"height_A": 1.13, "neighbours_A": {"Au": [2.16, 2.17, 2.19, 2.2, 2.29]}, "next_atom_beyond_those_A": 2.65, "Voronoi_volume_A3": 11.2, "Bader_charge_e": 0.41}, "top": "A saddle that converged only to 0.09 eV/Å.", "top_over_its_two_ends_eV": {"r²SCAN": [0.13, 0.29]}, "top_over_the_lowest_form_eV": {"r²SCAN": 0.49}}, {"hop": 4, "between_forms": ["B", "C"], "atoms_that_move_A": [["B", 1.97]], "B_at_the_top": {"height_A": 0.89, "neighbours_A": {"Au": [2.05, 2.06, 2.08]}, "next_atom_beyond_those_A": 2.58, "Voronoi_volume_A3": 12.4, "Bader_charge_e": 0.6}, "top_over_its_two_ends_eV": {"r²SCAN": [0.59, 0.41]}, "top_over_the_lowest_form_eV": {"r²SCAN": 0.61}}, {"hop": 5, "between_forms": ["A", "D"], "atoms_that_move_A": [["B", 2.44]], "B_at_the_top": {"height_A": 0.93, "neighbours_A": {"Au": [2.05, 2.06, 2.06, 2.3]}, "next_atom_beyond_those_A": 2.67, "Voronoi_volume_A3": 12.4, "Bader_charge_e": 0.62}, "top_over_its_two_ends_eV": {"r²SCAN": [0.69, 0.32]}, "top_over_the_lowest_form_eV": {"r²SCAN": 0.69}}], "lowest_route_along_[1-10]": {"hops_in_a_repeat": 2, "repeat_A": {"[1-10]": 2.92, "[33-2]": 0.0}, "highest_hop": 2, "migration_barrier_eV": {"r²SCAN": 0.48, "PBEsol": 0.65, "RPBE": 0.42}}, "lowest_route_along_[33-2]": {"hops_in_a_repeat": 4, "repeat_A": {"[1-10]": 1.46, "[33-2]": 4.84}, "highest_hop": 5, "migration_barrier_eV": {"r²SCAN": 0.69, "PBEsol": 0.9, "RPBE": 0.62}}}], "result": {"in the perfect crystal": {"carried_in_r²SCAN_by": "B as an interstitial", "activation_energy_eV": {"r²SCAN": 0.61, "PBEsol": 0.75, "RPBE": 0.59}}, "along [1-10]": {"carried_in_r²SCAN_by": "B as an interstitial", "activation_energy_eV": {"r²SCAN": 0.48, "PBEsol": 0.65, "RPBE": 0.42}}, "along [33-2]": {"carried_in_r²SCAN_by": "B as an interstitial", "activation_energy_eV": {"r²SCAN": 0.69, "PBEsol": 0.9, "RPBE": 0.62}}, "segregation_energy_eV_negative_if_bound": {"r²SCAN": -0.41, "PBEsol": -0.55, "RPBE": -0.29}, "easiest_top_over_the_lowest_state_in_the_perfect_crystal_eV": {"r²SCAN": 0.07, "PBEsol": 0.1, "RPBE": 0.14}, "easiest_direction_less_the_perfect_crystal_eV": {"r²SCAN": -0.12, "PBEsol": -0.1, "RPBE": -0.16}, "agreement": "The methods agree on the sign. In r²SCAN, PBEsol and RPBE the activation energy is lower along the boundary. They span 0.06 eV, or 38% of the largest.", "with_the_segregation_energy_counted": {"about": "That difference plus the segregation energy is the change in the activation energy of the flux of B, while it's dilute and in equilibrium with the perfect crystal. A strongly bound one soon fills its sites, and then gains less.", "easiest_direction_less_the_perfect_crystal_eV": {"r²SCAN": -0.53, "PBEsol": -0.65, "RPBE": -0.45}, "agreement": "The methods agree on the sign. In r²SCAN, PBEsol and RPBE that flux has a lower activation energy along the boundary. They span 0.20 eV, or 31% of the largest."}, "log10_rates": {"about": "The common logarithm of (kT/h) exp(−E/kT), per second, with that activation energy as E. The prefactor is assumed, and entropies and correlation are left out, so it may be off by a few powers of ten.", "at_100_C": {"easiest direction": {"r²SCAN": 6.4, "PBEsol": 4.1, "RPBE": 7.2, "spread": 3.1}, "perfect crystal": {"r²SCAN": 4.7, "PBEsol": 2.8, "RPBE": 4.9, "spread": 2.1}}, "at_400_C": {"easiest direction": {"r²SCAN": 9.6, "PBEsol": 8.3, "RPBE": 10.0, "spread": 1.7}, "perfect crystal": {"r²SCAN": 8.6, "PBEsol": 7.5, "RPBE": 8.7, "spread": 1.2}}}}, "structures": {"of": "B as an interstitial, at the boundary, relaxed in r²SCAN", "cell_A": [[7.2911, 4.8364, 0.0], [-7.2911, 4.8364, 0.0], [0.0, 0.0, 27.6438]], "boundary_at_z_A": 13.82, "symbols": "Au Au Au Au Au Au Au Au Au Au Au Au Au Au Au Au Au Au Au Au Au Au Au Au Au Au Au Au Au Au Au Au Au Au Au Au Au Au Au Au Au Au Au Au Au Au Au Au Au Au Au Au Au Au Au Au Au Au Au Au Au Au Au Au Au Au Au Au Au Au Au Au Au Au Au Au Au Au Au Au Au Au Au Au Au Au Au Au Au Au Au Au Au Au Au Au Au Au Au Au Au Au Au Au Au Au Au Au Au Au B", "lowest_form_A": [[-2.19, 7.29, 0.0], [-3.65, 5.07, 1.37], [-3.65, 5.07, 26.27], [0.73, 7.29, 0.0], [-0.73, 5.07, 1.37], [-0.73, 5.07, 26.27], [2.19, 2.45, 0.0], [0.73, 0.24, 1.37], [0.73, 0.24, 26.27], [3.65, 7.29, 0.0], [2.19, 5.07, 1.37], [2.19, 5.07, 26.27], [6.56, 7.29, 0.0], [5.1, 5.07, 1.37], [5.1, 5.07, 26.27], [-0.73, 7.7, 2.51], [-2.19, 5.51, 3.83], [-2.19, 8.13, 5.01], [-3.64, 5.94, 6.29], [-0.73, 8.57, 7.5], [-2.19, 6.38, 8.78], [-2.19, 8.99, 9.97], [-3.64, 6.8, 11.31], [-0.71, 9.44, 12.43], [-2.19, 7.08, 13.83], [-0.71, 9.43, 15.23], [-3.64, 6.79, 16.35], [-2.19, 8.99, 17.69], [-2.19, 6.38, 18.87], [-0.73, 8.57, 20.15], [-3.64, 5.94, 21.36], [-2.19, 8.13, 22.64], [-2.19, 5.51, 23.82], [-0.73, 7.7, 25.14], [2.19, 7.7, 2.51], [0.73, 5.51, 3.83], [0.73, 8.13, 5.01], [-0.73, 5.94, 6.29], [2.18, 8.57, 7.5], [0.72, 6.38, 8.77], [0.73, 9.0, 9.98], [-0.73, 6.8, 11.31], [2.19, 9.41, 12.45], [0.74, 7.19, 13.83], [2.19, 9.41, 15.2], [-0.73, 6.79, 16.35], [0.72, 9.0, 17.67], [0.72, 6.38, 18.88], [2.18, 8.57, 20.15], [-0.73, 5.94, 21.36], [0.73, 8.13, 22.64], [0.73, 5.51, 23.82], [2.19, 7.7, 25.14], [3.64, 2.86, 2.51], [2.19, 0.67, 3.83], [2.19, 3.3, 5.01], [0.73, 1.11, 6.29], [3.65, 3.74, 7.5], [2.19, 1.54, 8.77], [2.19, 4.17, 9.98], [0.75, 1.97, 11.27], [3.63, 4.6, 12.43], [2.18, 2.35, 13.83], [3.63, 4.6, 15.23], [0.75, 1.97, 16.38], [2.19, 4.16, 17.67], [2.19, 1.54, 18.88], [3.65, 3.73, 20.15], [0.73, 1.11, 21.36], [2.19, 3.3, 22.64], [2.19, 0.67, 23.82], [3.65, 2.86, 25.14], [5.1, 7.7, 2.51], [3.65, 5.51, 3.83], [3.64, 8.13, 5.01], [2.19, 5.94, 6.29], [5.1, 8.57, 7.5], [3.63, 6.37, 8.76], [3.64, 9.01, 9.96], [2.17, 6.81, 11.28], [5.1, 9.41, 12.44], [3.64, 7.25, 13.83], [5.11, 9.41, 15.22], [2.17, 6.81, 16.38], [3.63, 9.01, 17.69], [3.63, 6.37, 18.9], [5.1, 8.57, 20.16], [2.19, 5.94, 21.36], [3.65, 8.13, 22.64], [3.65, 5.51, 23.82], [5.1, 7.7, 25.14], [8.02, 7.7, 2.51], [6.56, 5.51, 3.83], [6.56, 8.13, 5.01], [5.1, 5.94, 6.29], [8.02, 8.57, 7.5], [6.58, 6.37, 8.76], [6.57, 9.01, 9.96], [5.1, 6.85, 11.18], [8.02, 9.41, 12.45], [6.57, 7.25, 13.83], [8.02, 9.41, 15.2], [5.11, 6.85, 16.48], [6.58, 9.01, 17.69], [6.58, 6.37, 18.9], [8.03, 8.57, 20.15], [5.1, 5.94, 21.36], [6.56, 8.13, 22.64], [6.56, 5.51, 23.82], [8.02, 7.7, 25.14], [5.1, 5.53, 13.83]], "top_of_the_easiest_route_A": [[-2.19, 7.29, 0.0], [-3.65, 5.07, 1.37], [-3.65, 5.07, 26.27], [0.73, 7.29, 0.0], [-0.73, 5.07, 1.37], [-0.73, 5.07, 26.27], [2.19, 2.45, 0.0], [0.73, 0.24, 1.37], [0.73, 0.24, 26.27], [3.65, 7.29, 0.0], [2.19, 5.07, 1.37], [2.19, 5.07, 26.27], [6.56, 7.29, 0.0], [5.1, 5.07, 1.37], [5.1, 5.07, 26.27], [-0.76, 7.71, 2.51], [-2.26, 5.55, 3.82], [-2.28, 8.19, 5.01], [-3.78, 6.01, 6.26], [-0.89, 8.68, 7.5], [-2.39, 6.48, 8.7], [-2.44, 9.18, 9.97], [-3.85, 6.89, 11.16], [-1.17, 9.51, 12.53], [-1.77, 7.03, 13.89], [-0.43, 9.3, 15.21], [-3.35, 6.66, 16.44], [-1.98, 8.88, 17.68], [-1.99, 6.26, 18.91], [-0.58, 8.48, 20.16], [-3.53, 5.86, 21.36], [-2.1, 8.08, 22.63], [-2.12, 5.47, 23.82], [-0.7, 7.69, 25.14], [2.15, 7.71, 2.5], [0.66, 5.55, 3.83], [0.63, 8.19, 5.01], [-0.86, 6.02, 6.28], [2.02, 8.67, 7.49], [0.54, 6.5, 8.75], [0.51, 9.16, 9.99], [-1.01, 7.04, 11.15], [1.75, 9.48, 12.5], [1.01, 7.16, 13.95], [2.49, 9.26, 15.23], [-0.46, 6.64, 16.43], [0.94, 8.88, 17.69], [0.92, 6.26, 18.9], [2.34, 8.48, 20.16], [-0.6, 5.86, 21.37], [0.82, 8.08, 22.64], [0.79, 5.47, 23.82], [2.22, 7.69, 25.14], [3.61, 2.88, 2.5], [2.12, 0.71, 3.82], [2.09, 3.35, 5.0], [0.59, 1.18, 6.28], [3.49, 3.83, 7.48], [1.98, 1.64, 8.74], [1.95, 4.3, 9.94], [0.55, 2.14, 11.33], [3.22, 4.6, 12.47], [2.72, 2.1, 13.91], [3.99, 4.43, 15.16], [0.98, 1.82, 16.38], [2.39, 4.02, 17.63], [2.37, 1.43, 18.89], [3.79, 3.64, 20.14], [0.85, 1.03, 21.36], [2.28, 3.24, 22.64], [2.25, 0.64, 23.82], [3.68, 2.85, 25.14], [5.07, 7.71, 2.5], [3.58, 5.54, 3.82], [3.55, 8.18, 5.0], [2.06, 6.02, 6.28], [4.94, 8.65, 7.49], [3.45, 6.5, 8.75], [3.42, 9.1, 9.98], [1.99, 6.92, 11.26], [4.62, 9.51, 12.53], [3.8, 7.04, 13.88], [5.36, 9.3, 15.21], [2.42, 6.62, 16.42], [3.85, 8.87, 17.71], [3.82, 6.26, 18.9], [5.26, 8.48, 20.16], [2.31, 5.86, 21.36], [3.74, 8.08, 22.64], [3.71, 5.47, 23.82], [5.14, 7.69, 25.14], [7.98, 7.71, 2.5], [6.49, 5.54, 3.82], [6.46, 8.19, 5.0], [4.98, 6.02, 6.29], [7.85, 8.66, 7.49], [6.38, 6.5, 8.8], [6.31, 9.13, 9.97], [4.89, 6.92, 11.28], [7.48, 9.8, 12.43], [6.63, 7.08, 13.93], [8.33, 9.25, 15.09], [5.31, 6.66, 16.42], [6.78, 8.86, 17.65], [6.74, 6.27, 18.88], [8.17, 8.48, 20.14], [5.23, 5.86, 21.36], [6.66, 8.08, 22.64], [6.62, 5.47, 23.82], [8.05, 7.69, 25.14], [1.13, 3.23, 13.17]]}, "notes_on_the_results": {"doubts": ["For B as an interstitial, at the boundary: at its highest point along [1-10] the two sides have sheared by 0.6 Å, which one defect couldn't do to a wide boundary, so that barrier may depend on the cell's width."]}, "run_times": ["search for forms and paths on the learned potential PET-MAD, 18 runs (108 to 111 atoms): 2 to 544 s each on 8 vCPUs (AMD EPYC, AMD EPYC 9755, Intel Xeon).", "search for forms and paths on the learned potential PET-MAD, 2 runs (110 to 111 atoms): 17 to 817 s each on 16 vCPUs (AMD EPYC, Intel Xeon 6975P-C).", "force constants on the learned potential PET-MAD, from which DFT's optimiser starts, 9 runs (110 to 111 atoms): 31 to 78 s each on 8 vCPUs (AMD EPYC, AMD EPYC 9755, Intel Xeon).", "r²SCAN relaxations of forms, paths and saddles in the DFT code, 10 runs (110 to 111 atoms): 15 to 146 s each on one H100.", "r²SCAN single point, with a search for lower electronic states, in the DFT code, 16 runs (108 to 111 atoms): 34 to 47 s each on one H100.", "PBEsol stresses of the perfect crystal, for its lattice, in the DFT code (1 atoms): 5 s on 16 vCPUs (AMD EPYC).", "PBEsol single point, with a search for lower electronic states, in the DFT code, 10 runs (108 to 111 atoms): 17 to 22 s each on one H100.", "RPBE stresses of the perfect crystal, for its lattice, in the DFT code (1 atoms): 8 s on 16 vCPUs (AMD EPYC).", "RPBE single point, with a search for lower electronic states, in the DFT code, 10 runs (108 to 111 atoms): 12 to 23 s each on one H100.", "r²SCAN relaxations of forms, paths and saddles in the DFT code, 10 runs (108 to 109 atoms): 29 to 1,053 s each on 8 vCPUs (AMD EPYC 9755).", "r²SCAN single point, with a search for lower electronic states, in the DFT code (108 atoms): 30 s on one H200.", "PBEsol single point, with a search for lower electronic states, in the DFT code (108 atoms): 18 s on one H200.", "RPBE single point, with a search for lower electronic states, in the DFT code (108 atoms): 16 s on one H200."]}